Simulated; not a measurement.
{"series": "Wet etching of GeH(GeH₃)₂–GeH₃, with 3 further water molecules", "what_changes": "the etchant", "about": "These values are gathered from the members' own records, and the series may have further members that aren't given here. A pair of members is compared in the methods that have both. The methods disagree on it if two put it in opposite orders, each by more than any stated margin, and it's otherwise too close to tell if one is within that margin. Signs are counted likewise. A percentage is null where the mean size is within the margin. Agreement between methods doesn't show that they're right.", "quantities": [{"quantity": "the free-energy barrier at 25 °C, in kJ/mol, as the largest rise from the separate reactants, their complex or an intermediate", "methods_and_checks": ["Each cluster is a free molecule, whose name gives the bond that breaks after a dash, or as atoms 1 and 2 of its SMILES, and one step's rate isn't a film's etch rate. The functionals' values are def2-TZVPD single points by PySCF 2.15.1, in SMD water unless another continuum is named, on B3LYP-D4's structures, which a learned potential proposed, and with B3LYP-D4's vibrations. Any CCSD(T) is Psi4 1.11's DLPNO, with MP2's correction to the basis limit and ωB97M-V's solvation. The separate reactants are the cluster alone, and the etchant with its waters, each at 1 mol/L but for water, which is pure. Every method's barrier is along the path whose top is the lowest found by ωB97M-V, though it may start from a minimum beside that path, and every method's highest free energy is on that same path, which needn't be the lowest by the other methods. These calculations missed their check against measurements. ωB97M-V's barriers are 13 kJ/mol (17%) off on average for molecules in water, and order 49 of 53 clearly different pairs rightly, but its differences are about as far off as the measured ones are large. Against films' etch rates it's 27 kJ/mol (30%) off for Si, Ge and their compounds, and 44 (54%) too low for metals' oxides. It orders only 24 of 35 clear pairs of films rightly, and wrongly makes nitride faster than silica in dilute HF, and Ge slower than Si in H₂O₂.", {"for": ["OH⁻", "H₃O⁺ (hydrolysis)", "water, helped by H₃PO₄", "water, helped by NH₃", "OH⁻ with N(CH₃)₄⁺"], "about": "Water's own path also runs in such a bath, so a barrier above water's doesn't mean that this etchant slows the step."}, {"for": ["HF with H₃O⁺", "F⁻ with NH₄⁺", "HF₂⁻ with NH₄⁺", "OH⁻ with N(CH₃)₄⁺", "H₂O₂ with HF, as an oxidant", "H₂O₂ with F⁻, as an oxidant", "H₂O₂ with NH₃, as an oxidant", "H₂O₂ with HCl, as an oxidant", "peracetic acid with HF, as an oxidant", "H₂SO₅, as an oxidant"], "about": "The etchant's parts start together, and the cost of bringing them together from a dilute bath is left out."}, {"for": ["H₂O₂, as an oxidant", "HO₂⁻, as an oxidant", "peracetic acid, as an oxidant", "H₂O₂ with HF, as an oxidant", "H₂O₂ with F⁻, as an oxidant", "H₂O₂ with NH₃, as an oxidant", "H₂O₂ with HCl, as an oxidant", "peracetic acid with HF, as an oxidant", "H₂SO₅, as an oxidant"], "about": "In our oxidations by peroxides, ωB97M-V is on average 14 kJ/mol (about 12% of the barrier) above CCSD(T) at 100 highest saddles whose O–O is over 1.7 Å, by up to 49, but on average level with it at 292 shorter ones. So a barrier with a long O–O is probably too high, and its choice between two mechanisms with unlike O–O lengths is unreliable."}, {"for": ["H₂O₂, as an oxidant", "HO₂⁻, as an oxidant", "peracetic acid, as an oxidant", "H₂O₂ with HF, as an oxidant", "H₂O₂ with F⁻, as an oxidant", "H₂O₂ with NH₃, as an oxidant", "H₂O₂ with HCl, as an oxidant", "peracetic acid with HF, as an oxidant", "H₂SO₅, as an oxidant", "ClO⁻, as an oxidant"], "about": "The products' complex is the lowest oxidised form that was found, which may lie further steps beyond the last saddle."}, {"for": ["ClO⁻, as an oxidant"], "about": "The search sought only the transfer of the oxidant's O, and not of its Cl, which may be much faster."}], "members": [{"member": "water", "note": "Direct. Its record lists a doubt.", "ωB97M-V": 176.7, "PBE0-D3(BJ)": 179.8, "r²SCAN-D4": 175.7, "LC-ωPBE-D3(BJ)": 190.7, "ωB97M-V in C-PCM": 208.5}, {"member": "OH⁻", "note": "Direct.", "ωB97M-V": 115.6, "PBE0-D3(BJ)": 113.0, "r²SCAN-D4": 99.8, "LC-ωPBE-D3(BJ)": 125.1, "ωB97M-V in C-PCM": 106.5}, {"member": "H₃O⁺ (hydrolysis)", "note": "Dissociative.", "ωB97M-V": 193.0, "PBE0-D3(BJ)": 187.3, "r²SCAN-D4": 182.2, "LC-ωPBE-D3(BJ)": 197.1, "ωB97M-V in C-PCM": 210.7}, {"member": "HF", "note": "Direct.", "ωB97M-V": 164.5, "PBE0-D3(BJ)": 169.9, "r²SCAN-D4": 161.4, "LC-ωPBE-D3(BJ)": 177.0, "ωB97M-V in C-PCM": 178.5}, {"member": "F⁻", "note": "Direct.", "ωB97M-V": 159.7, "PBE0-D3(BJ)": 165.8, "r²SCAN-D4": 149.6, "LC-ωPBE-D3(BJ)": 174.2, "ωB97M-V in C-PCM": 154.7}, {"member": "HF₂⁻", "note": "Direct.", "ωB97M-V": 166.0, "PBE0-D3(BJ)": 173.2, "r²SCAN-D4": 163.4, "LC-ωPBE-D3(BJ)": 187.3, "ωB97M-V in C-PCM": 166.0}, {"member": "HF with H₃O⁺", "note": "Dissociative. Its zero leaves out the coming together of HF and H₃O⁺ from a dilute bath, whose free energy is +21 kJ/mol by ωB97M-V at 1 mol/L, from three waters round each. Its record lists a doubt.", "ωB97M-V": 173.4, "PBE0-D3(BJ)": 170.5, "r²SCAN-D4": 165.1, "LC-ωPBE-D3(BJ)": 175.2, "ωB97M-V in C-PCM": 201.5}, {"member": "F⁻ with NH₄⁺", "note": "Direct. Its zero leaves out the coming together of F⁻ and NH₄⁺ from a dilute bath, whose free energy is −6 kJ/mol by ωB97M-V at 1 mol/L, from three waters round each. Its record lists a doubt.", "ωB97M-V": 170.3, "PBE0-D3(BJ)": 172.7, "r²SCAN-D4": 161.4, "LC-ωPBE-D3(BJ)": 183.9, "ωB97M-V in C-PCM": 159.8}, {"member": "HF₂⁻ with NH₄⁺", "note": "Direct. Its zero leaves out the coming together of HF₂⁻ and NH₄⁺ from a dilute bath, whose free energy is +11 kJ/mol by ωB97M-V at 1 mol/L, from three waters round each. Its record lists a doubt.", "ωB97M-V": 156.6, "PBE0-D3(BJ)": 163.6, "r²SCAN-D4": 157.9, "LC-ωPBE-D3(BJ)": 174.5, "ωB97M-V in C-PCM": 169.3}, {"member": "water, helped by H₃PO₄", "note": "Direct. Its record lists a doubt.", "ωB97M-V": 181.4, "PBE0-D3(BJ)": 187.4, "r²SCAN-D4": 186.1, "LC-ωPBE-D3(BJ)": 197.9, "ωB97M-V in C-PCM": 207.4}, {"member": "water, helped by NH₃", "note": "Direct.", "ωB97M-V": 148.2, "PBE0-D3(BJ)": 135.4, "r²SCAN-D4": 128.4, "LC-ωPBE-D3(BJ)": 147.9, "ωB97M-V in C-PCM": 150.0}, {"member": "OH⁻ with N(CH₃)₄⁺", "note": "Direct. Its zero leaves out the coming together of C₄H₁₂N⁺ and OH⁻ from a dilute bath, whose free energy is +6 kJ/mol by ωB97M-V at 1 mol/L, from three waters round each.", "ωB97M-V": 103.8, "PBE0-D3(BJ)": 100.9, "r²SCAN-D4": 96.0, "LC-ωPBE-D3(BJ)": 110.3, "ωB97M-V in C-PCM": 97.2}, {"member": "NH₂O⁻", "note": "Direct.", "ωB97M-V": 133.4, "PBE0-D3(BJ)": 134.8, "r²SCAN-D4": 124.5, "LC-ωPBE-D3(BJ)": 144.7, "ωB97M-V in C-PCM": 138.1}, {"member": "H₂O₂, as an oxidant", "note": "Oxidation in one step. Its record lists a doubt.", "ωB97M-V": 175.2, "LC-ωPBE-D3(BJ)": 200.0, "ωB97M-V in C-PCM": 177.6}, {"member": "HO₂⁻, as an oxidant", "note": "Oxidation in one step.", "ωB97M-V": 132.2, "PBE0-D3(BJ)": 122.7, "r²SCAN-D4": 93.2, "LC-ωPBE-D3(BJ)": 166.1, "ωB97M-V in C-PCM": 123.2}, {"member": "peracetic acid, as an oxidant", "note": "Oxidation in one step. Its record lists a doubt.", "ωB97M-V": 147.5, "PBE0-D3(BJ)": 126.7, "r²SCAN-D4": 89.4, "LC-ωPBE-D3(BJ)": 173.7, "ωB97M-V in C-PCM": 162.6}, {"member": "H₂O₂ with HF, as an oxidant", "note": "Oxidation in one step. Its zero leaves out the coming together of HF and H₂O₂ from a dilute bath, whose free energy is +10 kJ/mol by ωB97M-V at 1 mol/L, from three waters round each. Its record lists a doubt.", "ωB97M-V": 160.5, "PBE0-D3(BJ)": 137.0, "r²SCAN-D4": 96.7, "LC-ωPBE-D3(BJ)": 185.6, "ωB97M-V in C-PCM": 164.6}, {"member": "H₂O₂ with F⁻, as an oxidant", "note": "Oxidation in one step. Its zero leaves out the coming together of F⁻ and H₂O₂ from a dilute bath, whose free energy is −6 kJ/mol by ωB97M-V at 1 mol/L, from three waters round each.", "ωB97M-V": 180.9, "PBE0-D3(BJ)": 167.4, "r²SCAN-D4": 134.7, "LC-ωPBE-D3(BJ)": 209.4, "ωB97M-V in C-PCM": 169.1}, {"member": "H₂O₂ with NH₃, as an oxidant", "note": "Oxidation in one step. Its zero leaves out the coming together of NH₃ and H₂O₂ from a dilute bath, whose free energy is +3 kJ/mol by ωB97M-V at 1 mol/L, from three waters round each.", "ωB97M-V": 145.4, "PBE0-D3(BJ)": 131.7, "r²SCAN-D4": 102.4, "LC-ωPBE-D3(BJ)": 170.1, "ωB97M-V in C-PCM": 145.1}, {"member": "H₂O₂ with HCl, as an oxidant", "note": "Oxidation in one step. Its zero leaves out the coming together of Cl⁻, H₃O⁺ and H₂O₂ from a dilute bath, whose free energy is +42 kJ/mol by ωB97M-V at 1 mol/L, from three waters round each.", "ωB97M-V": 150.8, "PBE0-D3(BJ)": 131.9, "r²SCAN-D4": 95.7, "LC-ωPBE-D3(BJ)": 179.0, "ωB97M-V in C-PCM": 157.0}, {"member": "peracetic acid with HF, as an oxidant", "note": "Oxidation in one step. Its zero leaves out the coming together of C₂H₄O₃ and HF from a dilute bath, whose free energy is +7 kJ/mol by ωB97M-V at 1 mol/L, from three waters round each. Its record lists a doubt.", "ωB97M-V": 146.5, "PBE0-D3(BJ)": 126.9, "r²SCAN-D4": 95.1, "LC-ωPBE-D3(BJ)": 169.0, "ωB97M-V in C-PCM": 159.6}, {"member": "H₂SO₅, as an oxidant", "note": "Oxidation in one step. Its zero leaves out the coming together of HSO₅⁻ and H₃O⁺ from a dilute bath, whose free energy is +20 kJ/mol by ωB97M-V at 1 mol/L, from three waters round each. Its record lists a doubt.", "ωB97M-V": 143.5, "PBE0-D3(BJ)": 116.1, "r²SCAN-D4": 83.2, "LC-ωPBE-D3(BJ)": 165.1, "ωB97M-V in C-PCM": 162.7}, {"member": "ClO⁻, as an oxidant", "note": "Oxidation in one step.", "ωB97M-V": 123.2, "PBE0-D3(BJ)": 110.1, "r²SCAN-D4": 86.9, "LC-ωPBE-D3(BJ)": 150.4, "ωB97M-V in C-PCM": 117.7}]}, {"quantity": "the path's highest free energy above the separate reactants at 25 °C, in kJ/mol", "methods_and_checks": ["Each cluster is a free molecule, whose name gives the bond that breaks after a dash, or as atoms 1 and 2 of its SMILES, and one step's rate isn't a film's etch rate. The functionals' values are def2-TZVPD single points by PySCF 2.15.1, in SMD water unless another continuum is named, on B3LYP-D4's structures, which a learned potential proposed, and with B3LYP-D4's vibrations. Any CCSD(T) is Psi4 1.11's DLPNO, with MP2's correction to the basis limit and ωB97M-V's solvation. The separate reactants are the cluster alone, and the etchant with its waters, each at 1 mol/L but for water, which is pure. Every method's barrier is along the path whose top is the lowest found by ωB97M-V, though it may start from a minimum beside that path, and every method's highest free energy is on that same path, which needn't be the lowest by the other methods. These calculations missed their check against measurements. ωB97M-V's barriers are 13 kJ/mol (17%) off on average for molecules in water, and order 49 of 53 clearly different pairs rightly, but its differences are about as far off as the measured ones are large. Against films' etch rates it's 27 kJ/mol (30%) off for Si, Ge and their compounds, and 44 (54%) too low for metals' oxides. It orders only 24 of 35 clear pairs of films rightly, and wrongly makes nitride faster than silica in dilute HF, and Ge slower than Si in H₂O₂.", {"for": ["OH⁻", "H₃O⁺ (hydrolysis)", "water, helped by H₃PO₄", "water, helped by NH₃", "OH⁻ with N(CH₃)₄⁺"], "about": "Water's own path also runs in such a bath, so a barrier above water's doesn't mean that this etchant slows the step."}, {"for": ["HF with H₃O⁺", "F⁻ with NH₄⁺", "HF₂⁻ with NH₄⁺", "OH⁻ with N(CH₃)₄⁺", "H₂O₂ with HF, as an oxidant", "H₂O₂ with F⁻, as an oxidant", "H₂O₂ with NH₃, as an oxidant", "H₂O₂ with HCl, as an oxidant", "peracetic acid with HF, as an oxidant", "H₂SO₅, as an oxidant"], "about": "The etchant's parts start together, and the cost of bringing them together from a dilute bath is left out."}, {"for": ["H₂O₂, as an oxidant", "HO₂⁻, as an oxidant", "peracetic acid, as an oxidant", "H₂O₂ with HF, as an oxidant", "H₂O₂ with F⁻, as an oxidant", "H₂O₂ with NH₃, as an oxidant", "H₂O₂ with HCl, as an oxidant", "peracetic acid with HF, as an oxidant", "H₂SO₅, as an oxidant"], "about": "In our oxidations by peroxides, ωB97M-V is on average 14 kJ/mol (about 12% of the barrier) above CCSD(T) at 100 highest saddles whose O–O is over 1.7 Å, by up to 49, but on average level with it at 292 shorter ones. So a barrier with a long O–O is probably too high, and its choice between two mechanisms with unlike O–O lengths is unreliable."}, {"for": ["H₂O₂, as an oxidant", "HO₂⁻, as an oxidant", "peracetic acid, as an oxidant", "H₂O₂ with HF, as an oxidant", "H₂O₂ with F⁻, as an oxidant", "H₂O₂ with NH₃, as an oxidant", "H₂O₂ with HCl, as an oxidant", "peracetic acid with HF, as an oxidant", "H₂SO₅, as an oxidant", "ClO⁻, as an oxidant"], "about": "The products' complex is the lowest oxidised form that was found, which may lie further steps beyond the last saddle."}, {"for": ["ClO⁻, as an oxidant"], "about": "The search sought only the transfer of the oxidant's O, and not of its Cl, which may be much faster."}], "members": [{"member": "water", "ωB97M-V": 176.7, "PBE0-D3(BJ)": 179.8, "r²SCAN-D4": 175.7, "LC-ωPBE-D3(BJ)": 190.7, "ωB97M-V in C-PCM": 208.5}, {"member": "OH⁻", "ωB97M-V": 115.6, "PBE0-D3(BJ)": 113.0, "r²SCAN-D4": 99.8, "LC-ωPBE-D3(BJ)": 125.1, "ωB97M-V in C-PCM": 106.5}, {"member": "H₃O⁺ (hydrolysis)", "ωB97M-V": 193.0, "PBE0-D3(BJ)": 187.3, "r²SCAN-D4": 182.2, "LC-ωPBE-D3(BJ)": 197.1, "ωB97M-V in C-PCM": 210.7}, {"member": "HF", "ωB97M-V": 164.5, "PBE0-D3(BJ)": 169.9, "r²SCAN-D4": 161.4, "LC-ωPBE-D3(BJ)": 177.0, "ωB97M-V in C-PCM": 178.5}, {"member": "F⁻", "ωB97M-V": 159.7, "PBE0-D3(BJ)": 165.8, "r²SCAN-D4": 149.6, "LC-ωPBE-D3(BJ)": 174.2, "ωB97M-V in C-PCM": 154.7}, {"member": "HF₂⁻", "ωB97M-V": 166.0, "PBE0-D3(BJ)": 173.2, "r²SCAN-D4": 163.4, "LC-ωPBE-D3(BJ)": 187.3, "ωB97M-V in C-PCM": 166.0}, {"member": "HF with H₃O⁺", "ωB97M-V": 173.4, "PBE0-D3(BJ)": 170.5, "r²SCAN-D4": 165.1, "LC-ωPBE-D3(BJ)": 175.2, "ωB97M-V in C-PCM": 201.5}, {"member": "F⁻ with NH₄⁺", "ωB97M-V": 170.3, "PBE0-D3(BJ)": 172.7, "r²SCAN-D4": 161.4, "LC-ωPBE-D3(BJ)": 183.9, "ωB97M-V in C-PCM": 159.8}, {"member": "HF₂⁻ with NH₄⁺", "ωB97M-V": 156.6, "PBE0-D3(BJ)": 163.6, "r²SCAN-D4": 157.9, "LC-ωPBE-D3(BJ)": 174.5, "ωB97M-V in C-PCM": 169.3}, {"member": "water, helped by H₃PO₄", "ωB97M-V": 181.4, "PBE0-D3(BJ)": 187.4, "r²SCAN-D4": 186.1, "LC-ωPBE-D3(BJ)": 197.9, "ωB97M-V in C-PCM": 207.4}, {"member": "water, helped by NH₃", "ωB97M-V": 148.2, "PBE0-D3(BJ)": 135.4, "r²SCAN-D4": 128.4, "LC-ωPBE-D3(BJ)": 147.9, "ωB97M-V in C-PCM": 150.0}, {"member": "OH⁻ with N(CH₃)₄⁺", "ωB97M-V": 103.8, "PBE0-D3(BJ)": 100.9, "r²SCAN-D4": 96.0, "LC-ωPBE-D3(BJ)": 110.3, "ωB97M-V in C-PCM": 97.2}, {"member": "NH₂O⁻", "ωB97M-V": 133.4, "PBE0-D3(BJ)": 134.8, "r²SCAN-D4": 124.5, "LC-ωPBE-D3(BJ)": 144.7, "ωB97M-V in C-PCM": 138.1}, {"member": "H₂O₂, as an oxidant", "ωB97M-V": 175.2, "LC-ωPBE-D3(BJ)": 200.0, "ωB97M-V in C-PCM": 177.6}, {"member": "HO₂⁻, as an oxidant", "ωB97M-V": 132.2, "PBE0-D3(BJ)": 122.7, "r²SCAN-D4": 93.2, "LC-ωPBE-D3(BJ)": 166.1, "ωB97M-V in C-PCM": 123.2}, {"member": "peracetic acid, as an oxidant", "ωB97M-V": 147.5, "PBE0-D3(BJ)": 126.7, "r²SCAN-D4": 89.4, "LC-ωPBE-D3(BJ)": 173.7, "ωB97M-V in C-PCM": 162.6}, {"member": "H₂O₂ with HF, as an oxidant", "ωB97M-V": 160.5, "PBE0-D3(BJ)": 137.0, "r²SCAN-D4": 96.7, "LC-ωPBE-D3(BJ)": 185.6, "ωB97M-V in C-PCM": 164.6}, {"member": "H₂O₂ with F⁻, as an oxidant", "ωB97M-V": 180.9, "PBE0-D3(BJ)": 167.4, "r²SCAN-D4": 134.7, "LC-ωPBE-D3(BJ)": 209.4, "ωB97M-V in C-PCM": 169.1}, {"member": "H₂O₂ with NH₃, as an oxidant", "ωB97M-V": 145.4, "PBE0-D3(BJ)": 131.7, "r²SCAN-D4": 102.4, "LC-ωPBE-D3(BJ)": 170.1, "ωB97M-V in C-PCM": 145.1}, {"member": "H₂O₂ with HCl, as an oxidant", "ωB97M-V": 150.8, "PBE0-D3(BJ)": 131.9, "r²SCAN-D4": 95.7, "LC-ωPBE-D3(BJ)": 179.0, "ωB97M-V in C-PCM": 157.0}, {"member": "peracetic acid with HF, as an oxidant", "ωB97M-V": 146.5, "PBE0-D3(BJ)": 126.9, "r²SCAN-D4": 95.1, "LC-ωPBE-D3(BJ)": 169.0, "ωB97M-V in C-PCM": 159.6}, {"member": "H₂SO₅, as an oxidant", "ωB97M-V": 143.5, "PBE0-D3(BJ)": 116.1, "r²SCAN-D4": 83.2, "LC-ωPBE-D3(BJ)": 165.1, "ωB97M-V in C-PCM": 162.7}, {"member": "ClO⁻, as an oxidant", "ωB97M-V": 123.2, "PBE0-D3(BJ)": 110.1, "r²SCAN-D4": 86.9, "LC-ωPBE-D3(BJ)": 150.4, "ωB97M-V in C-PCM": 117.7}]}, {"quantity": "the free energy of the whole reaction with the neutral reagent, between separate molecules with no explicit water at 25 °C, in kJ/mol", "methods_and_checks": ["Each cluster is a free molecule, whose name gives the bond that breaks after a dash, or as atoms 1 and 2 of its SMILES, and one step's rate isn't a film's etch rate. The functionals' values are def2-TZVPD single points by PySCF 2.15.1, in SMD water unless another continuum is named, on B3LYP-D4's structures, which a learned potential proposed, and with B3LYP-D4's vibrations. Any CCSD(T) is Psi4 1.11's DLPNO, with MP2's correction to the basis limit and ωB97M-V's solvation. The separate reactants are the cluster alone, and the etchant with its waters, each at 1 mol/L but for water, which is pure.", "Against eight measured equilibria, ωB97M-V's net reactions are 28 kJ/mol (109%) too favourable for the four in which HF replaces a borate's OH, and 6 (47%) off on average for the rest.", {"for": ["HF"], "about": "Against the NBS tables (Wagman et al., J. Phys. Chem. Ref. Data 11, Suppl. 2, 1982), ωB97M-V in SMD hydrates a lone HF 14 kJ/mol (43%) too weakly, and a water 4 kJ/mol (16%) too strongly, which by itself makes the side with HF too high."}], "members": [{"member": "water", "ωB97M-V": 14.8, "PBE0-D3(BJ)": 26.7, "r²SCAN-D4": 15.5, "LC-ωPBE-D3(BJ)": 20.4, "CCSD(T)": 21.9, "ωB97M-V in C-PCM": 16.1}, {"member": "HF", "ωB97M-V": -18.9, "PBE0-D3(BJ)": -3.6, "r²SCAN-D4": -17.3, "LC-ωPBE-D3(BJ)": -12.0, "CCSD(T)": -6.6, "ωB97M-V in C-PCM": -13.5}, {"member": "H₂O₂, as an oxidant", "ωB97M-V": -335.4, "PBE0-D3(BJ)": -319.1, "r²SCAN-D4": -328.9, "LC-ωPBE-D3(BJ)": -333.2, "CCSD(T)": -340.9, "ωB97M-V in C-PCM": -328.4}, {"member": "peracetic acid, as an oxidant", "ωB97M-V": -338.7, "PBE0-D3(BJ)": -320.1, "r²SCAN-D4": -322.8, "LC-ωPBE-D3(BJ)": -337.6, "CCSD(T)": -341.5, "ωB97M-V in C-PCM": -329.8}, {"member": "H₂SO₅, as an oxidant", "ωB97M-V": -357.6, "PBE0-D3(BJ)": -341.2, "r²SCAN-D4": -343.5, "LC-ωPBE-D3(BJ)": -358.9, "CCSD(T)": -360.7, "ωB97M-V in C-PCM": -349.6}], "agreement": {"margin": 4.0, "all methods": {"on_each_member's_sign": {"agree": 4, "disagree": 0, "too_close_to_tell": 1}, "on_each_pair's_order": {"agree": 9, "disagree": 1}}, "PBE0-D3(BJ) against ωB97M-V": {"on_each_member's_sign": {"agree": 4, "disagree": 0, "too_close_to_tell": 1}, "on_each_pair's_order": {"agree": 9, "disagree": 0, "too_close_to_tell": 1}, "mean_difference": 15.7, "mean_absolute_difference_as_percent_of_the_mean_size": 7.4, "mean_absolute_difference_in_changes_between_members_as_percent_of_their_mean_size": 1.4}, "r²SCAN-D4 against ωB97M-V": {"on_each_member's_sign": {"agree": 5, "disagree": 0}, "on_each_pair's_order": {"agree": 9, "disagree": 0, "too_close_to_tell": 1}, "mean_difference": 7.76, "mean_absolute_difference_as_percent_of_the_mean_size": 3.6, "mean_absolute_difference_in_changes_between_members_as_percent_of_their_mean_size": 4.0}, "LC-ωPBE-D3(BJ) against ωB97M-V": {"on_each_member's_sign": {"agree": 5, "disagree": 0}, "on_each_pair's_order": {"agree": 9, "disagree": 0, "too_close_to_tell": 1}, "mean_difference": 2.9, "mean_absolute_difference_as_percent_of_the_mean_size": 1.6, "mean_absolute_difference_in_changes_between_members_as_percent_of_their_mean_size": 2.0}, "CCSD(T) against ωB97M-V": {"on_each_member's_sign": {"agree": 5, "disagree": 0}, "on_each_pair's_order": {"agree": 9, "disagree": 0, "too_close_to_tell": 1}, "mean_difference": 1.6, "mean_absolute_difference_as_percent_of_the_mean_size": 2.9, "mean_absolute_difference_in_changes_between_members_as_percent_of_their_mean_size": 4.3}, "ωB97M-V in C-PCM against ωB97M-V": {"on_each_member's_sign": {"agree": 5, "disagree": 0}, "on_each_pair's_order": {"agree": 9, "disagree": 0, "too_close_to_tell": 1}, "mean_difference": 6.12, "mean_absolute_difference_as_percent_of_the_mean_size": 2.9, "mean_absolute_difference_in_changes_between_members_as_percent_of_their_mean_size": 1.7}}}]}